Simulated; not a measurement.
{"formula": "Ti6SnBi", "space_group": "Amm2", "property": "Mössbauer parameters", "of": {"nucleus": "119Sn"}, "method": {"name": "r²SCAN", "program": "dft", "known_error": "In our tests its isomer shifts missed 27 measured ones by 0.12 mm/s on average, and its splittings were typically a quarter off, and too large for tin(II)."}, "notes": ["The parameters are for atoms at rest. Velocities are for the γ ray of 23.87 keV. The splitting has the sign of eQVzz, for the excited level's tabulated quadrupole moment Q of −132 mb (Stone, IAEA, INDC(NDS)-0833, 2021).", "The hyperfine field rests on the calculated magnetic order, leaves out its orbital and dipolar parts, and isn't given as a value. At Sb in Pd₂MnSb it was 15% too large (Phys. Rev. C 13, OSTI 7362589).", "The isomer shift is against CaSnO₃ or SnO₂, from the density at the nucleus by a straight line that is fitted to the measured shifts of 27 sites. How well it ranks similar crystals hasn't been tested.", "Spin–orbit coupling is left out, which can move the gradients at and beside Sn and Bi. In our tests it moved some heavy elements' by next to nothing, and Bi's in Bi₂Se₃ by over half.", "The gradients are those of the magnetic state, whose order, uneven filling of the orbitals or slight distortion can give a site a gradient or an asymmetry that the structure's symmetry forbids.", "The remaining notes are on the crystal's structure and ground state.", "r²SCAN can give a metal moments that are too large, or that the real one lacks, and can choose the wrong order."], "caution": "The crystal's structure or ground state is in some doubt; see the notes after the results.", "structure": {"cell": {"a": 4.764, "b": 6.264, "c": 9.839}, "sites": [["Ti", "2a", 0, 0, 0], ["Ti", "2b", 0.5, 0, 0.2551], ["Ti", "4d", 0, 0.239, 0.7169], ["Ti", "4e", 0.5, 0.2321, 0.5347], ["Sn", "2a", 0, 0, 0.4562], ["Bi", "2b", 0.5, 0, 0.7975]], "relaxed_in": "r²SCAN", "starting_structure": "a calculated one from the Alexandria database"}, "values": {"sites": {"Sn": {"isomer_shift_mm_per_s": 1.5, "quadrupole_splitting_mm_per_s": -0.28, "Vzz_1e21_V_per_m2": 3.18, "asymmetry": 0.65, "Vzz_axis": "along b (towards a neighbouring Ti)", "contact_hyperfine_field_T": null}}}, "ground_state": {"method": "r²SCAN", "program": "dft", "energy_above_hull_meV_per_atom": 15, "magnetic_order": "antiferromagnetic"}, "notes_on_the_results": {"notes": ["At Sn the calculation gives a contact hyperfine field of size 4.6 T.", "By Löwdin's projections, Sn's valence shell holds 1.39 s and 3.47 p electrons, of which the p orbital along the axis of Vzz holds 1.15 electrons, and the two across it 1.16 each on average. These counts move charge from anions to cations, so they compare only between sites with like neighbours, and to about 0.03 electron. In our tests an imbalance of under 0.2 electron followed the gradient poorly. In a few test crystals an s electron was worth about +3.6 mm/s of shift, and a p electron −0.4.", "The remaining notes are on the crystal's structure and ground state.", "Another structure of this formula, one from OQMD in space group Pm-3, lies 12 meV per atom below the crystal."]}, "run_times": {"this_property": ["r²SCAN single point with electric field gradients, 2 runs (16 atoms, spin-polarised): 91 s (320 k-points) and 3.3 min (640 k-points) on 16 vCPUs.", "r²SCAN single point (16 atoms, 336 k-points, spin-polarised): 90 s on 16 vCPUs (AMD EPYC).", "Together these used 1.7 vCPU-hours."]}}